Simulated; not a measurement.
{"formula": "Y3ScPd12", "space_group": "P4/mmm", "property": "orbital make-up of the electronic states", "method": {"name": "r²SCAN, with Löwdin's projections of the states", "program": "our DFT code", "known_error": "In our tests on 61 crystals, our DFT code and VASP agreed within 0.05 eV on a centre and 1 point on a share nine times in ten, but another choice of orbitals often changes a share by 10 to 60% of itself, and typically moves a centre by 0.1 eV, or by 0.3 for an early metal's d and 0.7 for a metal's p."}, "notes": ["Our DFT code projects the states on free atoms' orbitals, made orthogonal by Löwdin's method, and our own script averages over energy, so counts and shares are approximate.", "A shell's centre is the mean energy of the middle 80% of its filled states, over all its element's atoms, and its marks are the means around their 10% and 90% points. Its count includes its share of the bonds, so a formally empty shell has one too.", "Energies are from the Fermi level, and states are counted down to −12 eV, or −17 for Y 4d and Sc 3d. A shell may have gaps between its marks, so its centre is a mean and needn't be a level. Weight in a distant band can pull a mark far out, and the centre too.", "Densities of states are of both spins, and are converged to about 5%, except beside narrow peaks and in dips. Those at the Fermi level are averaged over about 0.1 eV, so beside a steep edge they take in its tail.", "The rest of the states lies in shells that aren't named, such as most elements' outer s, or in no orbital, as between the atoms. Most metals' empty p shells aren't projected on, so their neighbours' counts and shares take in part of that weight.", "The d shells of Y and Sc are wide enough to take in part of the neighbours' states, so their weight in the filled states and at the Fermi level can be too high."], "structure": {"cell": {"a": 4.072, "c": 16.221}, "sites": [["Y", "1a", 0, 0, 0], ["Y", "2g", 0, 0, 0.2543], ["Sc", "1b", 0, 0, 0.5], ["Pd", "1c", 0.5, 0.5, 0], ["Pd", "1d", 0.5, 0.5, 0.5], ["Pd", "2h", 0.5, 0.5, 0.254], ["Pd", "4i", 0, 0.5, 0.127], ["Pd", "4i", 0, 0.5, 0.3819]], "relaxed_in": "r²SCAN", "starting_structure": "a calculated one from the Alexandria database"}, "values": {"filled_shells": {"Y 4d": {"electrons_per_atom": 2.0, "centre_eV": -2.78, "lower_mark_eV": -4.4, "upper_mark_eV": -0.5}, "Sc 3d": {"electrons_per_atom": 1.7, "centre_eV": -2.56, "lower_mark_eV": -4.3, "upper_mark_eV": -0.4}, "Pd 4d": {"electrons_per_atom": 9.4, "centre_eV": -2.59, "lower_mark_eV": -4.1, "upper_mark_eV": -0.9}}, "states_at_the_fermi_level_per_eV_per_atom": 0.4, "mean_states_per_eV_per_atom_in_ranges_from_the_fermi_level": {"−1.5 to 0 eV": 1.05, "−0.3 to 0 eV": 0.68, "0 to 0.3 eV": 0.27, "0 to 1.5 eV": 0.15}, "shares_at_the_fermi_level_percent": {"Pd 4d": 49, "Y 4d": 16, "Sc 3d": 5, "the rest": 30}, "states_at_the_fermi_level_per_eV_per_atom_of_its_element": {"Y 4d": 0.35, "Sc 3d": 0.34, "Pd 4d": 0.26}}, "ground_state": {"method": "r²SCAN", "program": "our DFT code", "energy_above_hull_meV_per_atom": 3, "magnetic_order": "none"}, "notes_on_the_results": {"notes": ["Within 1.5 eV of the Fermi level the density of states, per eV and atom and averaged over about 0.1 eV, is highest (1.99) at the lower end of that range. Within 1.5 eV of the Fermi level it is lowest (0.046) at the upper end of that range."]}, "run_times": {"this_property": ["Our DFT code, r²SCAN single point with density of states (16 atoms, 243 k-points, 1,024-point k-mesh for the density of states): 82 s on 16 vCPUs (Intel Xeon)."]}}